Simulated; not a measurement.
{"formula": "Zr2AlB2", "space_group": "Cmmm", "property": "Bader charges", "method": {"name": "r²SCAN, with Bader's analysis of the density", "program": "our DFT code", "known_error": "In our tests on over 100 crystals, our DFT code's and VASP's mean charges of an element differed by 0.01 e in the median, and by about 0.3 e at most, in perchlorates, where our DFT code's match a calculation with all the electrons."}, "notes": ["A Bader charge is not an oxidation state: in a salt it's usually smaller, and in an alloy it also counts how the atoms share the space.", "Our own script averages the atoms' charges, and gives any maximum of the density on a bond between two like atoms of a non-metal or metalloid to those atoms.", "Electrons between the atoms, as in an electride, count as an atom's unless the density has a maximum there."], "values": {"mean_charges_e": {"Zr": 1.37, "Al": -0.09, "B": -1.32}, "mean_basin_volumes_Å3": {"Zr": 13.8, "Al": 16.7, "B": 12.0}}, "structure": {"cell": {"a": 3.187, "b": 11.961, "c": 3.593}, "sites": [["Zr", "4i", 0, 0.1399, 0], ["Al", "2c", 0.5, 0, 0.5], ["B", "4j", 0, 0.2861, 0.5]], "relaxed_in": "r²SCAN", "starting_structure": "a calculated one from the Open Quantum Materials Database"}, "ground_state": {"method": "r²SCAN", "program": "our DFT code", "energy_above_hull_meV_per_atom": 80, "magnetic_order": "none"}, "run_times": {"this_property": ["Our DFT code, r²SCAN single point with Bader charges (5 atoms, 1,512 k-points): 23 s on 4 vCPUs (Intel Xeon)."]}}